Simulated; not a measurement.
{"formula": "Fe23B6", "space_group": "Fm-3m", "property": "electric field gradients and quadrupole couplings", "method": {"name": "r²SCAN", "program": "dft", "known_error": "In our tests on 74 crystals, none a known magnet or with a U, 83 quadrupole couplings lay typically 10% from the measured ones, but small ones can be far off, and in four salts with nearly degenerate d orbitals Fe's Mössbauer splittings were mostly 1.6 to 3 times too large."}, "notes": ["The gradients are for atoms at rest. Vzz is the tensor's principal value of largest size. A coupling is the size of eQVzz/h, for the isotope's tabulated quadrupole moment Q (Stone, IAEA, INDC(NDS)-0833, 2021). A site's number counts its element's sites in the structure's order.", "The gradients are those of the magnetic state, whose order, uneven filling of the orbitals or slight distortion can give a site a gradient or an asymmetry that the structure's symmetry forbids. Where it makes a site's atoms differ, the largest is given. An NQR line leaves out the hyperfine field of that order, which would split it.", "The remaining notes are on the crystal's structure and ground state.", "r²SCAN puts the magnetic metals Cr, Fe and Co too low in energy beside many of their compounds, so one that has been made can seem unstable, most of all where that element is among its competing phases.", "r²SCAN can give a metal moments that are too large, or that the real one lacks, and can choose the wrong order."], "caution": "Some of these results are doubtful; see the notes after them.", "values": {"sites": {"Fe1": {"Vzz_1e21_V_per_m2": 0.0}, "Fe2": {"Vzz_1e21_V_per_m2": 0.0}, "Fe3": {"Vzz_1e21_V_per_m2": 2.19, "asymmetry": 0.0}, "Fe4": {"Vzz_1e21_V_per_m2": 2.9, "asymmetry": 0.02}, "B": {"Vzz_1e21_V_per_m2": 0.4, "asymmetry": 0.0, "Vzz_axis": "along ⟨100⟩", "isotope": "11B", "quadrupole_coupling_size_MHz": 0.389, "highest_NQR_line_MHz": 0.195}}}, "structure": {"cell": {"a": 10.666}, "sites": [["Fe", "4a", 0, 0, 0], ["Fe", "8c", 0.25, 0.25, 0.25], ["Fe", "32f", 0.383, 0.383, 0.383], ["Fe", "48h", 0, 0.1719, 0.1719], ["B", "24e", 0.2748, 0, 0]], "relaxed_in": "r²SCAN", "starting_structure": "a calculated one from the Materials Project"}, "ground_state": {"method": "r²SCAN", "program": "dft", "energy_above_hull_meV_per_atom": 33, "magnetic_order": "ferromagnetic"}, "notes_on_the_results": {"notes": ["Among the atoms of B, Vzz lies along 3 different directions.", "By Löwdin's projections, B's p orbital along the axis of Vzz holds 0.99 electrons, and the two across it 1.04 each on average. These counts move charge from anions to cations, so they compare only between sites with like neighbours, and to about 0.03 electron. In our tests an imbalance of under 0.2 electron followed the gradient poorly.", "At Fe3 and Fe4, a coarser mesh of k-points may change the gradient by up to a quarter, or by 0.04 × 10²¹ V/m² where it is small."]}, "run_times": {"this_property": ["r²SCAN single point with electric field gradients, 2 runs (29 atoms, spin-polarised): 45 s (6×6×6 k-mesh) and 54 s (7×7×7 k-mesh) on 16 vCPUs (AMD EPYC).", "r²SCAN single point (29 atoms, 7×7×7 k-mesh, spin-polarised): 57 s on 16 vCPUs (AMD EPYC).", "Together these used 42 vCPU-minutes."]}}